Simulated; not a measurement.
{"formula": "ScPtIn5", "space_group": "P4/mmm", "property": "plasma frequency and Fermi velocity", "method": {"name": "r²SCAN", "program": "The DFT code and BoltzTraP2 26.3.1", "known_error": "In our tests on 28 metals, its plasma frequencies missed the measured ones by 13% in the median and were mostly too high, most of all in the magnets Fe and FeSn, at 1.7 and 2.6 times the measured."}, "notes": ["BoltzTraP2 interpolated the bands from 320 irreducible k-points. The sums over the Fermi surface are at 300 K, without spin–orbit coupling. The plasma frequency is Drude's, unscreened. All electrons are taken to have one mean free path λ, which isn't calculated. Correlations that make electrons heavier are left out."], "values": {"plasma_frequency_eV": 5.23, "rms_fermi_velocity_1e5_m_per_s": 7.96, "resistivity_times_mean_free_path_1e-16_ohm_m2": 14.9, "lowest_plasma_frequency_eV": 3.74, "highest_plasma_frequency_eV": 5.84, "resistivity_times_mean_free_path_along_best_axis_1e-16_ohm_m2": 12.1, "resistivity_times_mean_free_path_along_worst_axis_1e-16_ohm_m2": 27.7}, "structure": {"cell": {"a": 4.633, "c": 7.291}, "sites": [["Sc", "1a", 0, 0, 0], ["Pt", "1b", 0, 0, 0.5], ["In", "1c", 0.5, 0.5, 0], ["In", "4i", 0, 0.5, 0.2901]], "relaxed_in": "r²SCAN", "starting_structure": "a calculated one from the Alexandria database"}, "ground_state": {"method": "r²SCAN", "program": "dft", "energy_above_hull_meV_per_atom": 29, "magnetic_order": "none"}, "notes_on_the_results": {"notes": ["The plasma frequency is 5.84 eV in the ab plane and 3.74 along c, with a root mean square of 5.23. On their own k-mesh, these sums have 0.37 states per eV and atom at the Fermi level.", "The resistivity times λ is 12.1 × 10⁻¹⁶ Ω m² in the ab plane and 27.7 along c, with a harmonic mean of 14.9."]}, "run_times": {"this_property": ["r²SCAN single point with band energies, 2 runs (7 atoms, 294 k-points): 10 s (bands at 144 k-points) and 11 s (bands at 60 k-points) on 4 vCPUs (AMD EPYC).", "r²SCAN single point with band energies, 3 runs (7 atoms, 294 k-points, bands at 320 k-points): 7 to 12 s each on 16 vCPUs (AMD EPYC), summing to 29 s.", "BoltzTraP2, band interpolation and Boltzmann transport, 3 runs (7 atoms, 4 bands): from 7 s (60 irreducible k-points) to 8 s (320 irreducible k-points) on 4 vCPUs (Intel Xeon), summing to 23 s.", "Together these used 11 vCPU-minutes."]}}